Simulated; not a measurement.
{"formula": "Mg3MnO4", "space_group": "Pmmm", "property": "relaxed structure and formation energy", "method": {"name": "r²SCAN+U (U = 1.7 eV on Mn)", "program": "dft", "known_error": "On oxides and halides with a U in our tests, it missed measured formation enthalpies by 0.03 eV per atom and volumes by 1% on average. Its competing phases and elements may have used any of our builds. Put on one zero, their energies agreed within 0.13 meV per atom in nine of ten, but about one magnetic run in fifty ended in another state."}, "notes": ["A learned potential took the relaxation's first steps, and DFT finished it. No distortion of lower symmetry was looked for, except any that an order of spins or orbitals brings, so the crystal may be unstable against one.", "The hull is built from a list of measured and predicted phases of these elements, in the same method. Most of those were relaxed by a learned potential and then loosely by DFT, which in a few left the potential's cell as it was.", "The energies of the metals with a U, and of O₂, F₂ and Cl₂, each have a shift that is fitted to measured formation enthalpies.", "A label such as Mg1 counts that element's sites, in the structure's order.", "The formation energy is relative to hcp Mg, Mn's fitted energy and O₂'s fitted energy.", "Its gap is called direct or indirect in the zone of the magnetic cell, which is twice as large as the crystal's primitive cell and folds its bands.", "In our tests on oxides of divalent Mn or Ni, the gap in r²SCAN with a U was mostly too narrow, by up to 1.8 eV.", "r²SCAN+U can choose the wrong magnetic order, or give one to a crystal that really has none."], "caution": "Some of these results are doubtful; see the notes after them.", "values": {"formation_energy_eV_per_atom": -2.757, "energy_above_hull_meV_per_atom": 21, "band_gap_eV": 3.07, "gap_is_direct": false, "least_direct_gap_eV": 3.42, "density_g_per_cm3": 4.08, "volume_Å3_per_atom": 9.76, "magnetic_order": "antiferromagnetic", "kind_of_order_is_decided_in_this_method": true, "net_moment_μB_per_formula_unit": 0.0, "dimensions_of_bonding": 3, "is_polar": false, "nearest_neighbours_Å": {"Mg–O": 2.08, "Mn–O": 2.14}, "neighbours": {"Mg1": "6 O (4 at 2.08 and 2 at 2.14 Å) [MgO₆ octahedron]", "Mg2": "6 O (2 at 2.12, 2 at 2.14 and 2 at 2.15 Å) [MgO₆ octahedron]", "Mn": "6 O (2 at 2.14 and 4 at 2.19 Å) [MnO₆ octahedron, angles 87 to 93°]", "O1": "6 Mg (4 at 2.12 and 2 at 2.14 Å)", "O2": "2 Mn at 2.14 Å and 4 Mg at 2.15 Å", "O3": "4 Mg (2 at 2.08 and 2 at 2.14 Å) and 2 Mn at 2.19 Å"}, "shortest_distances_of_other_pairs_Å": {"Mg–Mg": 2.98, "Mn–Mn": 3.01, "Mg–Mn": 3.03}, "lowest_mixture_of_other_formulas": [{"formula": "MgO", "space_group": "Fm-3m", "share_of_atoms": 0.75, "formation_energy_eV_per_atom": -3.047, "structure_is_from": "the Materials Project"}, {"formula": "MnO", "space_group": "Fm-3m", "share_of_atoms": 0.25, "formation_energy_eV_per_atom": -1.97, "structure_is_from": "the Materials Project"}], "energy_above_that_mixture_meV_per_atom": 21}, "structure": {"cell": {"a": 3.011, "b": 4.275, "c": 6.062}, "sites": [["Mg", "1a", 0, 0, 0], ["Mg", "2t", 0.5, 0.5, 0.2457], ["Mn", "1c", 0, 0, 0.5], ["O", "1e", 0, 0.5, 0], ["O", "1g", 0, 0.5, 0.5], ["O", "2s", 0.5, 0, 0.2368]], "relaxed_in": "r²SCAN+U (U = 1.7 eV on Mn)", "before_relaxation": {"source": "a calculated one from the Open Quantum Materials Database", "space_group": "Pmmm", "cell": {"a": 3.016, "b": 4.274, "c": 6.05}, "sites": [["Mg", "1a", 0, 0, 0], ["Mg", "2t", 0.5, 0.5, 0.2456], ["Mn", "1c", 0, 0, 0.5], ["O", "1e", 0, 0.5, 0], ["O", "1g", 0, 0.5, 0.5], ["O", "2s", 0.5, 0, 0.2366]]}}, "notes_on_the_results": {"notes": ["Through its 6 O, Mg1 shares edges with 10 Mg and 2 Mn, and corners with 2 Mg (Mg–O–Mg 180°) and 4 Mn. Through its 6 O, Mg2 shares edges with 8 Mg and 4 Mn, and corners with 6 Mg (Mg–O–Mg 177 to 180°). Through its 6 O, Mn shares edges with 10 Mg and 2 Mn, and corners with 4 Mg and 2 Mn (Mn–O–Mn 180°).", "Another structure of this formula, one from the Materials Project in space group I4/mmm, lies 3 meV per atom above the crystal, which counts as a tie, and has nearly the same volume.", "Occupations of the d shells' natural orbitals, out of 1 for each spin, with U = 1.7 eV on Mn: Mn, majority 1.00 × 3, 0.99 × 2 and minority 0.11, 0.10, 0.04 × 3."]}, "run_times": {"relaxation_and_ground_state": ["The learned potential PET-OMat, first guess at the structure, which DFT may not use (8 atoms): 6 s on 4 vCPUs (AMD EPYC).", "r²SCAN+U single point, 15 runs (spin-polarised): from 4 s (8 atoms, 96 k-points, light settings) to 11 s (16 atoms, 48 k-points, light settings) on 4 vCPUs, summing to 1.9 min.", "r²SCAN+U single point (16 atoms, 245 k-points, spin-polarised): 9 s on 16 vCPUs (Intel Xeon).", "r²SCAN+U relaxation (8 atoms, 108 k-points, spin-polarised, 5 steps): 18 s on 4 vCPUs (Intel Xeon).", "r²SCAN+U relaxation (16 atoms, 245 k-points, spin-polarised, 5 steps): 10 s on 16 vCPUs (Intel Xeon).", "r²SCAN+U single point with band energies, 2 runs (16 atoms, 245 k-points, spin-polarised): 7 s (bands at 78 k-points) and 9 s (bands at 21 k-points) on 16 vCPUs.", "Together these used 19 vCPU-minutes."]}}